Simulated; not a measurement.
{"formula": "SrMg2Ga2N4", "space_group": "Cm", "property": "surface energy and band edges", "of": {"face": "(0 1 0)", "termination": "SrMg2Ga2N4, with SrMg2Ga2N4 at 1.67 Å beneath it as cut"}, "method": {"name": "r²SCAN on a slab, with HSE06 for the band edges that are marked so", "program": "dft", "known_error": "In our tests on ten faces, ionisation energies were on average 0.4 eV off in HSE06 and 0.8 in r²SCAN, and up to 1.1 and 1.7 too low (MgO), and seven faces' affinities 0.3 and 0.4 eV off on average, and up to 0.9 and 1.2; the surface energy is untested."}, "notes": ["The band edges are the crystal's own, and leave out the face's states in the gap.", "The slab is bare and stoichiometric. A learned potential (PET-OMat) chose its cut and starting positions, from which r²SCAN relaxed it, with its middle held. A reconstruction may have been missed.", "The remaining notes are on the crystal's structure and ground state.", "The gap in r²SCAN is typically 20 to 30% too narrow, by our tests."], "values": {"surface_energy_J_per_m2": 1.67, "ionisation_energy_eV": 4.49, "electron_affinity_eV": 2.19, "ionisation_energy_hse06_eV": 4.91, "electron_affinity_hse06_eV": 1.92, "gap_at_face_eV": 1.64, "filled_surface_states_above_valence_top_eV": 0.27, "empty_surface_states_below_conduction_bottom_eV": 0.4, "tensile_surface_stress_averaged_over_directions_N_per_m": 0.3, "outer_atoms_move_out_from_slab_middle_A": {"Sr": -0.22, "Mg": 0.07, "Ga": {"least": -0.22, "greatest": -0.07}, "N": {"least": -0.16, "greatest": 0.05}}}, "structure": {"cell": {"a": 11.745, "b": 3.339, "c": 8.31, "beta": 134.86}, "sites": [["Sr", "2a", 0, 0, 0], ["Mg", "2a", 0.1823, 0, 0.5488], ["Mg", "2a", 0.6424, 0, 0.8178], ["Ga", "2a", 0.3727, 0, 0.1779], ["Ga", "2a", 0.8181, 0, 0.4563], ["N", "2a", 0.2605, 0, 0.8577], ["N", "2a", 0.4048, 0, 0.6373], ["N", "2a", 0.5976, 0, 0.3474], ["N", "2a", 0.785, 0, 0.1925]], "relaxed_in": "r²SCAN", "starting_structure": "a calculated one from the Materials Project", "slab": {"atoms": 90, "thickness_A": 16.7, "surface_cell": {"a": 8.31, "b": 8.32, "gamma": 89.8}}}, "ground_state": {"method": "r²SCAN", "program": "dft", "energy_above_hull_meV_per_atom": 0, "magnetic_order": "none"}, "notes_on_the_results": {"notes": ["The cut breaks 11.6 Sr–N (2.72 to 3.00 Å), 5.8 Ga–N (1.98 to 2.01 Å) and 5.8 Mg–N (2.04 to 2.06 Å) bonds per nm², for the two new faces together."]}, "run_times": {"this_property": ["The learned potential PET-OMat, first guess at the structure, which DFT may not use (9 atoms): 11 s on 4 vCPUs (AMD EPYC).", "The learned potential PET-OMat, screening and relaxations of candidate slabs, 5 runs (at most 128 atoms): from 41 s (1 face) to 6.5 min (15 faces) on 16 vCPUs, summing to 10 min.", "r²SCAN single point, 27 runs: from 17 s (18 atoms, 180 k-points) to 5.5 min (90 atoms, 63 k-points, cell with vacuum) on 16 vCPUs, summing to 36 min.", "r²SCAN single point, 7 runs: from 9 s (9 atoms, 108 k-points) to 21 s (18 atoms, 60 k-points) on 4 vCPUs (AMD EPYC), summing to 1.9 min.", "r²SCAN relaxation in a fixed cell, 4 runs (cell with vacuum): from 26 s (54 atoms, 6 k-points, 5 steps) to 83 s (90 atoms, 12 k-points, 6 steps) on 16 vCPUs (AMD EPYC), summing to 3.0 min.", "r²SCAN single point (9 atoms, 135 k-points): 9 s on 4 vCPUs (Intel Xeon).", "r²SCAN single point (18 atoms, 972 k-points): 74 s on 16 vCPUs (AMD EPYC).", "r²SCAN single point with band energies, 2 runs (90 atoms, bands at 20 k-points, cell with vacuum): 2.3 min (9 k-points) and 2.7 min (20 k-points) on 16 vCPUs (AMD EPYC).", "r²SCAN single point with band energies, 2 runs (9 atoms, bands at 1 k-point): 8 s (81 k-points) and 8 s (72 k-points) on 4 vCPUs (AMD EPYC).", "HSE06 single point with band energies (9 atoms, 81 k-points, bands at 1 k-point): 14 s on 16 vCPUs (AMD EPYC).", "HSE06 single point, 2 runs (cell with vacuum): 94 s (63 atoms, 4 k-points) and 2.6 min (54 atoms, 6 k-points) on 16 vCPUs (AMD EPYC).", "Together these used 16 vCPU-hours.", "These runs were for 8 cuts of its faces together."]}}